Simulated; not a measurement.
{"formula": "Mg2SiO4", "space_group": "P-3m1", "property": "quasiparticle band gap", "method": {"name": "G₀W₀ from r²SCAN, without phonons or spin–orbit coupling", "program": "dft", "known_error": "In our tests on 11 crystals to which it gave over 7 eV, G₀W₀ from r²SCAN missed the measured band gap by 0.45 eV on average and by up to 0.9, and was too wide in all five oxides and too narrow in three of four fluorides."}, "notes": ["Excitons absorb light below this gap: by some tens of meV in a covalent semiconductor, by up to several tenths of an eV in an oxide, and by 1 to 4 eV where molecular ions or separate groups, such as NO₂⁻ or VO₄³⁻, hold them.", "The DFT code gives the quasiparticle levels, and our own scripts extrapolate them in plane waves and k-points and interpolate them onto a denser mesh of k-points.", "The remaining notes are on the crystal's structure and ground state.", "A real form can lie above another if it is made at high pressure or temperature. DFT can also misrank two forms, as r²SCAN puts rutile above anatase, and hcp Co above bcc."], "caution": "Some of these results are doubtful; see the notes after them.", "values": {"band_gap_eV": 8.35, "gap_type": "direct", "valence_top_at": "Γ", "conduction_bottom_at": "Γ", "least_direct_gap_eV": 8.35, "numerical_error_eV": 0.09, "quasiparticle_weight_at_valence_top": 0.81, "quasiparticle_weight_at_conduction_bottom": 0.87, "gap_between_the_same_states_in_r²SCAN_eV": 5.62, "gap_between_the_same_states_with_bare_exchange_eV": 15.4}, "measured": ["Measured on Mg2SiO4 (forsterite, Pnma): band gap 8.8 eV (298 K, approximate value).", "Measured on Mg2SiO4 (forsterite, Pnma): band gap 8.7 eV (300 K, normal-incidence specular reflectance).", "Measured on Mg2SiO4 (forsterite, Pnma): band gap 8.8 eV."], "structure": {"cell": {"a": 5.939, "c": 4.777}, "sites": [["Mg", "1a", 0, 0, 0], ["Mg", "3f", 0.5, 0, 0.5], ["Si", "2d", "1/3", "2/3", 0.073], ["O", "2d", "1/3", "2/3", 0.735], ["O", "6i", 0.1884, 0.8116, 0.2232]], "relaxed_in": "r²SCAN", "starting_structure": "a calculated one from the Materials Project"}, "ground_state": {"method": "r²SCAN", "program": "dft", "energy_above_hull_meV_per_atom": 66, "band_gap_eV": 5.62, "magnetic_order": "none"}, "notes_on_the_results": {"notes": ["Those differ slightly, which adds to the error of any difference between the runs, and can by itself fail a check.", "On 48 k-points, with the screening and the empty bands cut off at 100 eV, G₀W₀'s gap is an unconverged 7.73 eV. Extrapolating the mesh, from 18 and 48 points, changes that by −0.01 eV. Extrapolating the basis, by runs with harder PAW files and cutoffs of up to 260 eV on a coarser mesh, and by a remainder that is fitted to higher cutoffs in small cells, changes it by +0.63 eV. The numerical error is about ±0.09 eV, mostly from the basis.", "Leaving out phonons usually makes so wide a gap wider than the real one, but G₀W₀ itself can fall short here, and the two errors then partly cancel: against measured gaps with the phonons' narrowing removed, G₀W₀ from r²SCAN was 0.3 eV too narrow in MgO and 0.9 in LiF.", "The remaining notes are on the crystal's structure and ground state.", "The crystal lies 66 meV per atom above another structure of this formula, a measured one (COD 9014297) in space group Pnma."]}, "run_times": {"this_property": ["G₀W₀@r²SCAN quasiparticle energies with their ground state, 3 runs (14 atoms, 379 bands, 100 eV screening cutoff): from 8 s (2×2×2 k-mesh) to 24 s (48 k-points) on 4 vCPUs (AMD EPYC), summing to 45 s.", "G₀W₀@r²SCAN quasiparticle energies with their ground state, 2 runs (14 atoms, 2×2×2 k-mesh): 44 s (405 bands, 105 eV screening cutoff) and 2.0 min (750 bands, 165 eV screening cutoff) on 4 vCPUs (AMD EPYC).", "G₀W₀@r²SCAN quasiparticle energies with their ground state (14 atoms, 2×2×2 k-mesh, 1,437 bands, 260 eV screening cutoff): 3.2 min on 16 vCPUs (AMD EPYC).", "r²SCAN single point with band energies (14 atoms, 80 k-points, bands at 10 k-points): 7 s on 4 vCPUs (AMD EPYC).", "Together these used 66 vCPU-minutes."]}}